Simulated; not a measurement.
{"formula": "AgCrHfS4", "space_group": "Cm", "property": "lattice thermal conductivity", "of": {"temperature_K": 600}, "method": {"name": "the phonons' Boltzmann equation with three-phonon, four-phonon and isotope scattering but none by spins, and wave-like tunnelling between branches, on forces from r²SCAN", "program": "The DFT code, phono3py 4.13 and FourPhonon 1.3, with our own scripts for the force constants", "known_error": "In our tests near 300 K, some in PBEsol, crystals that were too anharmonic for this method or had imaginary modes came out at 0.3 to 4 times the measured value."}, "notes": ["The crystal is taken as perfectly ordered, and any mixing of its elements on one kind of site, as in a solid solution, would usually lower the conductivity, and greatly if their masses differ widely.", "The forces are those of the antiferromagnetic state that was calculated, at 0 K. Heat that the spins carry is left out, and so is their scattering of phonons. That scattering would lower the lattice's part, above all where the spins are disordered. In our test at 300 K, MnF₂, MnO and MnTe, and NiO and Fe₂O₃ with a U, came out at 0.7 to 1.4 times their measured conductivities, but Cr₂O₃ at 3.4 times.", "Wavevectors q are in the reciprocal axes of the conventional cell.", "The values leave out spin–orbit coupling.", "The remaining notes are on the crystal's structure and ground state.", "r²SCAN can choose the wrong magnetic order, or give one to a crystal that really has none."], "caution": "Some of these results are doubtful; see the notes after them.", "values": {"conductivity_W_per_m_K": null}, "structure": {"cell": {"a": 14.418, "b": 3.602, "c": 6.129, "beta": 116.98}, "sites": [["Ag", "2a", 0, 0, 0], ["Cr", "2a", 0.2532, 0, 0.2894], ["Hf", "2a", 0.7467, 0, 0.767], ["S", "2a", 0.135, 0, 0.4822], ["S", "2a", 0.358, 0, 0.0694], ["S", "2a", 0.6464, 0, 0.0186], ["S", "2a", 0.8591, 0, 0.5501]], "relaxed_in": "r²SCAN", "starting_structure": "a calculated one from the Materials Project"}, "ground_state": {"method": "r²SCAN", "program": "dft", "energy_above_hull_meV_per_atom": 27, "magnetic_order": "antiferromagnetic"}, "notes_on_the_results": {"notes": ["The conductivity isn't settled, since at 600 K the calculated widths of its phonons are on average 20.4% of their frequencies, counting none as over 100%, and we trust this perturbation theory only up to 8%. Without four-phonon scattering, whose calculated rates are unsure once they are so high, the mean width would be 8.5%. The fitted force constants give no imaginary phonon.", "The solution itself came to 0.48 W/(m K), as a mean over directions. That and the figures below may be far off, and count as no values. In our tests, crystals that were too anharmonic mostly came out at 0.4 to 0.9 times their measured conductivities, but CuI at 4 times. The force constants were fitted to the forces in 100 randomly displaced supercells, with Born charges found by perturbation theory with PBEsol+U, on the crystal as relaxed in that, with a U of 2.8 eV on Cr.", "By direction, the solution came to 0.25 W/(m K) along a, 0.81 along b and 0.41 along c, and its principal values are 0.22, 0.41 and 0.81. The lowest lies 3° from the normal to b and c.", "The heat capacity is 2.00 MJ/(m³ K). In displacements as large as classical thermal motion's, the cubic forces are 27% of the harmonic ones. The strongest bonds set that figure, which says little of a loosely held atom. Over all the modes, most of which carry little heat, the phonons' widths are on average 20.4% of their frequencies, and would be 8.5% without four-phonon scattering. Four-phonon collisions make 42% of the scattering of those that carry the heat.", "Half of the heat is carried by phonons below 122 cm⁻¹, and nine tenths below 253, in a spectrum that reaches 359. Half is carried by free paths of over 0.79 nm, in modes that hold 5.2% of the heat capacity. Half is carried by phonons that are faster than 2.0 km/s, and half by those that live longer than 0.38 ps. These medians follow whichever modes still carry the heat, so more scattering can raise them. Those figures are of the mean over directions. In the worst one, half of the heat is carried by modes that hold 0.26% of the heat capacity, and the carriers' velocities have a median component that way of 1.2 km/s, and their lifetimes a median of 0.56 ps. In the best, those are 3.9%, 2.0 km/s and 0.37 ps.", "By frequency, in steps of 50 cm⁻¹ from zero, the shares of the heat are 19, 20, 25, 17, 8 and 6%, with 5% above 300. By branch, counted from the lowest at each wavevector, the first 6 carry 4, 9, 9, 9, 8 and 11%, and the other 15 together 50%.", "These are the 8 modes with the largest shares of the heat on this mesh of 1,530 wavevectors, each with its number of equivalent wavevectors, its frequency, speed and lifetime, and their joint share: branch 2 at q = (0, 1/17, 0), ×2, 15 cm⁻¹, 2.7 km/s, 14 ps, 3.2%; branch 1 at q = (1/45, 0, −1/9), ×2, 14 cm⁻¹, 2.6 km/s, 4.6 ps, 1.1%; branch 2 at q = (1/5, 1/17, 0), ×4, 18 cm⁻¹, 2.0 km/s, 3.6 ps, 0.8%; branch 2 at q = (1/5, 0, 0), ×2, 6 cm⁻¹, 1.3 km/s, 15 ps, 0.7%; branch 3 at q = (1/45, 0, −1/9), ×2, 29 cm⁻¹, 4.2 km/s, 1.0 ps, 0.6%; branch 3 at q = (2/9, 0, −1/9), ×2, 28 cm⁻¹, 4.2 km/s, 0.72 ps, 0.5%; branch 4 at q = (2/9, 1/17, −1/9), ×4, 40 cm⁻¹, 4.0 km/s, 0.49 ps, 0.4%; branch 5 at q = (8/45, 2/17, 1/9), ×4, 66 cm⁻¹, 3.4 km/s, 0.81 ps, 0.4%. The modes nearest Γ also stand for the longer waves that the mesh misses, so their shares, and those of the lowest frequencies, depend on the mesh. The four-phonon rates are sampled at random, so the lifetime and share of a mode that is scattered mostly that way can be far off.", "It would be 58% higher without four-phonon scattering, the same with one isotope of each element, and 1% lower by relaxation times, which treat every collision as resisting the flow. Tunnelling between modes gives 55% of it, or 0.26 W/(m K), which is left out of the shares of the heat above. In grains of 100 nm, whose walls scatter every phonon, it is 0.48 W/(m K), or 100% as much. That includes 0.26 W/(m K) of tunnelling, which was calculated again with the walls' scattering added to the modes' widths. Of the heat in those grains, tunnelling aside, half is carried below 123 cm⁻¹ and nine tenths below 254, and the lowest three branches carry 20%. With tunnelling, the conductivity within such a grain is 0.25 W/(m K) along a, 0.80 along b and 0.41 along c. Tunnelling isn't calculated again for the mean values without four-phonon scattering and with one isotope of each element, but is held at 0.26 W/(m K).", "By the fitted force constants, the lowest optical mode at Γ is 27 cm⁻¹, moving the atoms mostly along b, with 76% of its kinetic energy on Ag and 15% on Hf; and the lowest mode of the waves that double the cell, at the zone-boundary point q = (1, 0, 0), is 13 cm⁻¹, moving the atoms mostly along b, with 66% of its kinetic energy on Ag, 14% on Hf and 13% on S. Under 40 cm⁻¹ the fit can be off by tens of cm⁻¹, and can hide a weak instability. A mode can be low because its atoms are heavy, so these shares needn't show which atom is held most loosely.", "At 600 K its phonons are strongly damped. Heat then also shifts their frequencies, which is left out, and can change the value by a third or more.", "A separate calculation of its harmonic spectrum, by frozen waves, found no imaginary mode at its own wavevectors.", "The remaining notes are on the crystal's structure and ground state.", "Another structure of this formula, one from the Materials Project in space group Imma, lies 23 meV per atom below the crystal.", "Without a U, the gap in r²SCAN of a compound with moments on an open d shell can be several times too narrow."]}, "run_times": {"this_property": ["Drawing of randomly displaced supercells: 1 s on 4 vCPUs (Intel Xeon).", "r²SCAN single point, 104 runs (spin-polarised): from 17 s (42 atoms, 2×2×2 k-mesh) to 77 s (70 atoms, 2×2×2 k-mesh) on 16 vCPUs, summing to 65 min.", "PBEsol+U single point (14 atoms, 40 k-points, spin-polarised): 17 s on 4 vCPUs (AMD EPYC).", "PBEsol+U single point, 2 runs (14 atoms, spin-polarised): 14 s (180 k-points) and 22 s (288 k-points) on 16 vCPUs (AMD EPYC).", "PBEsol+U relaxation (14 atoms, 80 k-points, spin-polarised, 7 steps): 20 s on 16 vCPUs (AMD EPYC).", "PBEsol+U single point with band energies, 4 runs (14 atoms, 180 k-points, spin-polarised): from 14 s (bands at 11 k-points) to 34 s (bands at 127 k-points) on 16 vCPUs (AMD EPYC), summing to 79 s.", "PBEsol+U DFPT permittivity and Born charges with their ground state (14 atoms, 108 k-points, 240-point k-mesh for the density and further k-points of its own for the field's response, spin-polarised): 3.2 min on 16 vCPUs (AMD EPYC).", "phono3py and FourPhonon, phonon Boltzmann transport with three-phonon scattering and randomly sampled four-phonon processes, after a fit of force constants to given forces (7 atoms, 1,530 three-phonon q-points): 5.6 min on 16 vCPUs (AMD EPYC).", "Together these used 20 vCPU-hours."]}}